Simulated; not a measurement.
{"formula": "NbRh5Si", "space_group": "P4/mmm", "property": "Bader charges", "method": {"name": "r²SCAN, with Bader's analysis of the density", "program": "our DFT code", "known_error": "In our tests on over 100 crystals, our DFT code's and VASP's mean charges of an element differed by 0.01 e in the median, and by about 0.3 e at most, in perchlorates, where our DFT code's match a calculation with all the electrons."}, "notes": ["Sites are numbered by element in the order of the structure's list, and are given only where an element's atoms differ by 0.05 e or more.", "A Bader charge is not an oxidation state: in a salt it's usually smaller, and in an alloy it also counts how the atoms share the space.", "Our own script averages the atoms' charges, and gives any maximum of the density on a bond between two like atoms of a non-metal or metalloid to those atoms.", "Electrons between the atoms, as in an electride, count as an atom's unless the density has a maximum there."], "structure": {"cell": {"a": 3.919, "c": 6.59}, "sites": [["Nb", "1a", 0, 0, 0], ["Rh", "1c", 0.5, 0.5, 0], ["Rh", "4i", 0, 0.5, 0.2872], ["Si", "1d", 0.5, 0.5, 0.5]], "relaxed_in": "r²SCAN", "starting_structure": "a calculated one from the Alexandria database"}, "values": {"mean_charges_e": {"Nb": 1.51, "Rh": -0.49, "Si": 0.96}, "charges_of_unlike_sites_e": {"Rh1": -0.42, "Rh2": -0.51}, "mean_basin_volumes_Å3": {"Nb": 12.0, "Rh": 16.0, "Si": 9.3}}, "ground_state": {"method": "r²SCAN", "program": "our DFT code", "energy_above_hull_meV_per_atom": 33, "magnetic_order": "none"}, "run_times": {"this_property": ["Our DFT code, r²SCAN single point with Bader charges (7 atoms, 810 k-points): 41 s on 4 vCPUs (Intel Xeon)."]}}